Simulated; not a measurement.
{"material": "amorphous SiO₂/largely crystalline HfO₂ with an oxide layer of 50% Ga and 50% Sc, at 3.6×10¹⁴ cations/cm²", "family": "thinner and thicker dipole layers between amorphous silica and largely crystalline hafnia", "design": {"dopant": "Sc", "codopant": "Ga", "share": 50, "cations": 4}, "added_cations_1e14_per_cm2": {"Ga": 1.81, "Sc": 1.81}, "method": "Learned potentials made this structure. NEP89 quenched the two films, and PET-MAD relaxed them, and then, with every mass set to 25 u, melted the middle of the stack at 5000 K, held it at 3200 K for 4.5 ps, cooled it to 1400 K in 9 ps and then to 100 K, and relaxed it. r²SCAN at 500 eV (PAW, Γ point, dipole correction) then relaxed it for up to 12 steps, towards 0.12 eV/Å. Atoms tagged 0 stayed where the potentials put them, and those tagged 2 moved as one body. The undoped stacks' and crystalline oxides' values were calculated beforehand in the DFT code, with the same PAW files. A threshold shift is the vacuum step of a blank, which is the same stack with a layer of HfO₂, less this stack's. The blank's layer has as many cations as this one. What HSE06 adds to the blank is taken from a blank with eight. No cell was tested for whether bonds still join the silica to the hafnia.", "check_against_measurements": "At this dose the method failed its check. With La, Al and Y, mean shifts from the blank were 0.165 V off, where predicting no shift gives 0.166, though the three came out in the measured order. From the stack with no layer, which wasn't the check's zero, they were 0.05 V off. The measured values were interpolated or scaled from other doses, and the other elements and quantities are unchecked at this one. No measured shift was compared for Ga. Measured with Sc alone, in other stacks: −0.05 V for a whole film of its oxide, with fixed charge taken out (Adachi et al., ECS Transactions 11(4), 157, 2007).", "limits": "There is no silicon channel, gate metal or fixed charge, and the layer was put at the interface by hand. The potentials have no explicit long-range electrostatics. PET-MAD's energies favour large dipoles more than r²SCAN's do, so it probably exaggerates differences between layers. The slab's free faces can set its gap. The melt's height is fixed by an assumed volume for each oxide, which the added thickness mostly repeats.", "note": "This is one small glass. Its step scatters from glass to glass by 0.6 to 1.2 V, depending on the layer, so only the mean of many is a prediction. A state's shares are as the DFT code divides it among the atoms, and another division would give other shares.", "zero_of_the_shifts": "The blank only adds HfO₂ to HfO₂, which should shift nothing, yet its vacuum step lies 0.21 ± 0.05 V from that of the stack with no layer, for an unknown cause. So the zero of these shifts is unsure by about that much, and those from the blank were mostly more negative than the measured ones. This layer's mean shift is negative from the blank and positive from the stack with no layer, so the calculation doesn't show which way it moves a threshold.", "threshold_shift_of_all_cells_V": {"mean": -0.055, "standard_error": 0.077, "cells": 127, "mean_from_the_stack_with_no_layer": 0.153}, "r2SCAN": {"vacuum_step_hafnia_less_silica_eV": -1.006, "slab_gap_eV": 4.078, "highest_filled_state_shares": {"O": 0.96, "Si": 0.0, "Hf": 0.04, "Sc": 0.0, "Ga": 0.0}, "lowest_empty_state_shares": {"O": 0.35, "Si": 0.01, "Hf": 0.28, "Sc": 0.36, "Ga": 0.01}, "threshold_shift_V": 0.09, "largest_force_left_eV_per_angstrom": 0.081, "dopants": {"Ga": {"effective_coordination_number": 4.18, "oxygen_bond_angstrom": 1.856, "share_of_its_oxygens_on_Si": 0.29, "share_of_its_oxygens_on_Hf": 0.71}, "Sc": {"effective_coordination_number": 4.69, "oxygen_bond_angstrom": 2.07, "share_of_its_oxygens_on_Si": 0.36, "share_of_its_oxygens_on_Hf": 0.91}}, "Si_O_Si_bridges": 42, "oxygens_on_one_Si": 12, "O_O_bonds": 0}, "structure_from_the_learned_potentials": {"cell_angstrom": [10.5, 10.5, 27.0], "elements": "O Si O O O O O O Si Si O O O Si O O O Si O O Si O O O Si Si O Si Si Si Si O O O O O O Si Si O Si O Si O O O O O Si Si O O O Si O O O Si O O Si O Si O O Si Si O O O O O Hf O O O Hf O O O O O O O O O Hf O Hf O O O O O O O Hf O O O O O Hf O Hf O O O Hf O Hf Hf Hf O O O Hf O Hf Hf O O O Hf Hf O Hf O Hf O O Hf O O O Hf O Hf Hf Hf O Hf O O Sc Ga O Sc O O O Ga O O", "tags": "1100001100011111010100011011000110001000100101011100010010010101011010002121112222112222121221221112211112122222121211112112212221221111121221111111111111", "positions_angstrom": [[9.017, 4.037, 12.463], [0.814, 1.066, 9.153], [7.84, 9.416, 5.56], [8.157, 5.403, 7.349], [1.144, 0.239, 5.807], [3.814, 4.537, 5.547], [6.671, 8.945, 10.217], [6.574, 0.89, 9.653], [5.002, 1.686, 6.082], [2.759, 5.348, 6.51], [5.724, 2.92, 5.336], [2.924, 8.83, 11.611], [4.269, 9.818, 9.468], [3.166, 10.068, 10.627], [6.691, 5.153, 12.076], [5.974, 5.979, 14.63], [7.448, 3.324, 8.858], [9.643, 4.963, 11.284], [1.737, 1.59, 7.929], [1.794, 10.114, 14.253], [8.158, 5.497, 5.722], [0.932, 2.723, 5.609], [3.029, 6.828, 5.928], [9.294, 4.841, 9.743], [9.555, 8.114, 11.624], [9.995, 9.21, 8.612], [9.809, 8.656, 10.112], [1.252, 2.898, 11.442], [6.322, 9.556, 6.126], [4.019, 7.942, 6.544], [8.679, 4.283, 8.4], [5.201, 5.791, 9.953], [9.619, 6.515, 11.562], [1.177, 5.092, 6.409], [6.14, 9.698, 7.744], [0.122, 8.522, 5.564], [0.46, 2.267, 10.192], [4.744, 5.787, 8.406], [5.435, 4.437, 5.791], [9.903, 0.354, 8.662], [5.434, 6.012, 11.582], [5.652, 0.36, 5.466], [0.051, 3.935, 6.186], [5.149, 2.881, 10.183], [9.838, 3.474, 7.581], [3.817, 0.805, 11.438], [8.956, 8.503, 7.6], [1.734, 0.059, 10.033], [5.98, 6.93, 15.944], [6.172, 2.322, 9.024], [4.578, 7.365, 7.98], [5.369, 8.294, 5.712], [9.338, 4.465, 5.233], [6.61, 8.826, 11.837], [8.583, 6.984, 5.322], [2.973, 9.179, 6.453], [0.713, 4.459, 11.58], [1.333, 9.26, 6.41], [5.412, 1.902, 7.627], [0.857, 2.23, 12.907], [9.041, 8.372, 5.978], [4.797, 2.538, 12.939], [1.845, 1.586, 6.309], [8.127, 8.502, 12.266], [5.596, 4.886, 7.353], [4.219, 2.359, 11.41], [5.88, 9.964, 9.279], [3.397, 1.702, 5.899], [0.096, 8.604, 12.722], [3.217, 5.222, 8.092], [0.969, 8.95, 7.967], [6.674, 5.241, 5.092], [6.565, 7.892, 21.482], [9.849, 8.314, 15.825], [0.021, 6.154, 21.855], [6.426, 2.914, 17.343], [8.236, 2.225, 16.208], [6.157, 6.085, 17.324], [2.463, 9.65, 21.902], [5.268, 9.641, 21.851], [2.782, 4.394, 20.078], [0.062, 4.406, 19.892], [4.341, 7.394, 15.857], [10.102, 3.025, 15.304], [2.464, 6.144, 21.896], [8.037, 0.896, 20.091], [6.563, 0.893, 21.478], [7.709, 9.646, 21.908], [3.26, 4.257, 17.646], [0.068, 0.897, 19.895], [4.108, 5.612, 12.456], [0.014, 2.657, 21.846], [2.787, 0.895, 20.087], [9.167, 6.056, 18.303], [5.318, 7.887, 19.893], [8.04, 7.9, 20.097], [3.605, 5.913, 14.299], [8.988, 2.947, 18.168], [3.988, 4.441, 15.793], [5.311, 4.392, 19.885], [2.457, 2.649, 21.897], [1.478, 3.685, 17.565], [3.535, 8.045, 17.606], [4.295, 9.802, 18.108], [8.333, 9.619, 16.323], [0.07, 7.911, 19.902], [0.622, 6.114, 16.566], [8.034, 4.401, 20.085], [3.902, 6.144, 20.368], [7.705, 2.646, 21.897], [9.152, 6.15, 20.381], [1.314, 4.398, 21.475], [7.203, 4.566, 18.0], [5.317, 0.888, 19.89], [7.198, 2.91, 14.45], [5.267, 6.137, 21.847], [10.217, 4.453, 17.447], [7.201, 0.553, 17.297], [6.2, 1.173, 13.918], [0.732, 1.082, 14.876], [5.262, 2.645, 21.844], [5.626, 7.567, 12.049], [9.794, 0.679, 16.209], [1.32, 7.9, 21.485], [1.314, 0.898, 21.48], [3.518, 6.149, 18.286], [3.903, 9.645, 20.374], [7.71, 6.143, 21.906], [9.147, 2.65, 20.372], [4.967, 1.268, 15.504], [0.019, 9.658, 21.866], [3.898, 2.646, 20.367], [2.22, 1.937, 15.677], [1.996, 7.211, 14.151], [6.118, 10.144, 12.632], [0.249, 4.131, 13.809], [4.019, 2.55, 18.259], [6.56, 4.394, 21.473], [5.327, 1.072, 17.635], [9.156, 9.65, 20.386], [2.788, 7.897, 20.09], [10.442, 7.774, 17.767], [9.138, 9.242, 18.162], [2.207, 4.427, 14.079], [7.541, 4.817, 13.812], [0.276, 7.04, 14.915], [1.726, 8.535, 17.424], [3.596, 2.769, 14.716], [9.691, 5.764, 14.201], [7.774, 0.465, 14.832], [8.312, 4.465, 16.34], [1.866, 8.788, 13.062], [2.813, 3.123, 11.226], [6.898, 8.238, 15.956]]}, "structure_after_r2SCAN": {"cell_angstrom": [10.5, 10.5, 27.0], "elements": "O Si O O O O O O Si Si O O O Si O O O Si O O Si O O O Si Si O Si Si Si Si O O O O O O Si Si O Si O Si O O O O O Si Si O O O Si O O O Si O O Si O Si O O Si Si O O O O O Hf O O O Hf O O O O O O O O O Hf O Hf O O O O O O O Hf O O O O O Hf O Hf O O O Hf O Hf Hf Hf O O O Hf O Hf Hf O O O Hf Hf O Hf O Hf O O Hf O O O Hf O Hf Hf Hf O Hf O O Sc Ga O Sc O O O Ga O O", "tags": "1100001100011111010100011011000110001000100101011100010010010101011010002121112222112222121221221112211112122222121211112112212221221111121221111111111111", "positions_angstrom": [[9.098, 4.089, 12.493], [0.794, 1.104, 9.152], [7.84, 9.416, 5.56], [8.157, 5.403, 7.349], [1.144, 0.239, 5.807], [3.814, 4.537, 5.547], [6.704, 8.998, 10.193], [6.604, 0.939, 9.652], [5.002, 1.686, 6.082], [2.759, 5.348, 6.51], [5.724, 2.92, 5.336], [3.04, 8.908, 11.507], [4.292, 9.958, 9.416], [3.185, 10.187, 10.561], [6.808, 5.188, 12.014], [6.093, 6.214, 14.52], [7.448, 3.324, 8.858], [9.56, 5.036, 11.272], [1.737, 1.59, 7.929], [1.651, 10.342, 13.944], [8.158, 5.497, 5.722], [0.932, 2.723, 5.609], [3.029, 6.828, 5.928], [9.295, 4.831, 9.73], [9.541, 8.145, 11.613], [9.995, 9.21, 8.612], [9.885, 8.688, 10.127], [1.248, 3.098, 11.346], [6.322, 9.556, 6.126], [4.019, 7.942, 6.544], [8.679, 4.283, 8.4], [5.273, 5.832, 9.924], [9.281, 6.578, 11.469], [1.177, 5.092, 6.409], [6.14, 9.698, 7.744], [0.122, 8.522, 5.564], [0.467, 2.347, 10.156], [4.744, 5.787, 8.406], [5.435, 4.437, 5.791], [9.903, 0.354, 8.662], [5.563, 6.066, 11.54], [5.652, 0.36, 5.466], [0.051, 3.935, 6.186], [5.124, 2.955, 10.095], [9.838, 3.474, 7.581], [3.736, 0.96, 11.385], [8.956, 8.503, 7.6], [1.706, 0.088, 10.023], [6.113, 7.196, 15.812], [6.169, 2.349, 9.003], [4.578, 7.365, 7.98], [5.369, 8.294, 5.712], [9.338, 4.465, 5.233], [6.667, 8.941, 11.818], [8.583, 6.984, 5.322], [2.973, 9.179, 6.453], [0.702, 4.666, 11.47], [1.333, 9.26, 6.41], [5.412, 1.902, 7.627], [0.901, 2.484, 12.839], [9.041, 8.372, 5.978], [4.83, 2.687, 12.822], [1.845, 1.586, 6.309], [8.22, 8.792, 12.266], [5.596, 4.886, 7.353], [4.186, 2.499, 11.331], [5.907, 10.021, 9.267], [3.397, 1.702, 5.899], [0.216, 8.345, 12.7], [3.217, 5.222, 8.092], [0.969, 8.95, 7.967], [6.674, 5.241, 5.092], [6.781, 8.188, 21.28], [9.967, 8.61, 15.619], [0.237, 6.449, 21.654], [6.56, 3.174, 17.232], [8.311, 2.481, 16.075], [6.302, 6.369, 17.197], [2.679, 9.945, 21.701], [5.484, 9.937, 21.65], [2.998, 4.69, 19.877], [0.278, 4.701, 19.69], [4.493, 7.68, 15.718], [10.276, 3.379, 15.275], [2.68, 6.439, 21.695], [8.254, 1.191, 19.889], [6.78, 1.188, 21.277], [7.926, 9.942, 21.706], [3.395, 4.549, 17.526], [0.284, 1.192, 19.693], [4.225, 5.692, 12.389], [0.23, 2.952, 21.644], [3.003, 1.19, 19.886], [9.34, 6.32, 18.081], [5.534, 8.182, 19.692], [8.256, 8.195, 19.896], [3.776, 6.15, 14.215], [9.117, 3.299, 17.949], [4.15, 4.687, 15.687], [5.527, 4.687, 19.684], [2.674, 2.944, 21.696], [1.618, 4.008, 17.353], [3.667, 8.338, 17.453], [4.444, 10.086, 17.945], [8.454, 9.884, 16.153], [0.286, 8.206, 19.701], [0.736, 6.414, 16.288], [8.25, 4.696, 19.884], [4.118, 6.439, 20.167], [7.921, 2.941, 21.695], [9.368, 6.445, 20.18], [1.53, 4.694, 21.273], [7.356, 4.84, 17.846], [5.533, 1.184, 19.689], [7.246, 3.08, 14.35], [5.483, 6.433, 21.646], [10.355, 4.74, 17.102], [7.334, 0.829, 17.12], [6.278, 1.336, 13.779], [0.812, 1.362, 14.726], [5.479, 2.94, 21.642], [5.784, 7.616, 12.04], [9.863, 0.989, 16.033], [1.536, 8.195, 21.284], [1.53, 1.194, 21.278], [3.676, 6.445, 18.103], [4.119, 9.94, 20.172], [7.926, 6.438, 21.704], [9.363, 2.945, 20.17], [5.094, 1.469, 15.374], [0.236, 9.953, 21.664], [4.114, 2.941, 20.166], [2.375, 2.087, 15.51], [2.205, 7.456, 14.081], [6.078, 10.247, 12.552], [0.414, 4.42, 13.724], [4.153, 2.823, 18.067], [6.776, 4.689, 21.272], [5.457, 1.343, 17.475], [9.372, 9.945, 20.184], [3.004, 8.193, 19.888], [10.578, 8.038, 17.54], [9.311, 9.525, 17.968], [2.357, 4.654, 13.993], [7.66, 4.981, 13.819], [0.354, 7.381, 14.606], [1.867, 8.802, 17.224], [3.73, 3.017, 14.613], [9.794, 5.999, 14.039], [7.874, 0.647, 14.625], [8.329, 4.749, 16.083], [1.974, 8.923, 12.927], [2.811, 3.316, 11.127], [7.041, 8.489, 15.788]]}, "run_times": ["melt and quench of 2 cells with the learned potential PET-MAD, 64 runs (154 atoms): 1,962 to 5,348 s each on 4 vCPUs (AMD EPYC, Intel Xeon).", "r²SCAN relaxation, 128 runs (154 atoms): 89 to 797 s each on 16 vCPUs (AMD EPYC, Intel Xeon).", "HSE06 single point, 4 runs (154 atoms): 390 to 873 s each on 16 vCPUs (AMD EPYC, Intel Xeon)."]}